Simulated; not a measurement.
{"formula": "BaSn4Te5", "space_group": "Immm", "property": "infrared spectrum", "method": {"name": "r²SCAN+rVV10, from the harmonic vibrations at Γ and the Born charges, with the response to a field in r²SCAN", "program": "dft", "known_error": "In our tests of r²SCAN on 200 measured infrared and Raman lines of 41 crystals, half of the frequencies were within 1.6% and nine in ten within 7%, soft ones worst, but no intensity was compared with a measurement."}, "notes": ["By symmetry, the optical modes are 4Ag + 4B2g + 4B3g, seen in Raman spectra alone; and 5B1u + 5B2u + 5B3u, seen in infrared spectra alone.", "Only a few kinds of bond are examined in naming a mode's motion, so it may also stretch others.", "The lines are at their harmonic, transverse frequencies, and a negative one is imaginary. Stability away from Γ wasn't calculated. Intensities are areas, averaged over directions and for a mole of the formula as it's written. A relative one has the largest as 100, and is null where symmetry forbids the line. Brackets give the direction of the field that is absorbed. Only the main shares of the kinetic energy are given.", "The values leave out spin–orbit coupling.", "The remaining notes are on the crystal's structure and ground state.", "Without spin–orbit coupling, a narrow gap in r²SCAN+rVV10 of a compound of Sb, Te, Hg or Tl can be too wide as well as too narrow.", "With spin–orbit coupling a gap in r²SCAN+rVV10 is usually too narrow, so it needn't be nearer the real one than the gap without."], "structure": {"cell": {"a": 4.562, "b": 6.501, "c": 23.077}, "sites": [["Ba", "2a", 0, 0, 0], ["Sn", "4i", 0, 0, 0.2038], ["Sn", "4i", 0, 0, 0.3976], ["Te", "2d", 0.5, 0, 0.5], ["Te", "4j", 0.5, 0, 0.1108], ["Te", "4j", 0.5, 0, 0.3025]], "relaxed_in": "r²SCAN+rVV10", "starting_structure": "a calculated one from the Alexandria database"}, "values": {"infrared_active_lines": 15, "strongest_line_cm-1": null, "as_calculated_for_the_unstable_structure": {"strongest_line_cm-1": null, "its_intensity_km_per_mol": null, "total_intensity_km_per_mol": 7474, "highest_polar_longitudinal_frequency_cm-1": 169, "lines": [{"frequency_cm-1": -51, "symmetry": "B2u (∥ b)", "relative_intensity": 100, "raman_active": false, "kinetic_energy": "Te 52%, Sn 47%"}, {"frequency_cm-1": -31, "symmetry": "B3u (∥ a)", "relative_intensity": 95, "raman_active": false, "kinetic_energy": "Sn 53%, Te 46%"}, {"frequency_cm-1": -28, "symmetry": "B3g", "relative_intensity": null, "raman_active": true, "kinetic_energy": "Te 78%, Sn 22%"}, {"frequency_cm-1": -2, "symmetry": "B2u (∥ b)", "relative_intensity": 7, "raman_active": false, "kinetic_energy": "Sn 79%"}, {"frequency_cm-1": 12, "symmetry": "B3g", "relative_intensity": null, "raman_active": true, "kinetic_energy": "Sn 88%"}, {"frequency_cm-1": 29, "symmetry": "B1u (∥ c)", "relative_intensity": 57, "raman_active": false, "kinetic_energy": "Te 70%, Sn 24%"}, {"frequency_cm-1": 35, "symmetry": "B3g", "relative_intensity": null, "raman_active": true, "kinetic_energy": "Sn 78%, Te 22%"}, {"frequency_cm-1": 36, "symmetry": "B3u (∥ a)", "relative_intensity": 0, "raman_active": false, "kinetic_energy": "Te 47%, Ba 35%, Sn 18%"}, {"frequency_cm-1": 41, "symmetry": "B2g", "relative_intensity": null, "raman_active": true, "kinetic_energy": "Sn 96%"}, {"frequency_cm-1": 42, "symmetry": "B2u (∥ b)", "relative_intensity": 0, "raman_active": false, "kinetic_energy": "Te 39%, Ba 33%, Sn 28%"}, {"frequency_cm-1": 54, "symmetry": "B2g", "relative_intensity": null, "raman_active": true, "kinetic_energy": "Sn 88%"}, {"frequency_cm-1": 56, "symmetry": "B2u (∥ b)", "relative_intensity": 0, "raman_active": false, "kinetic_energy": "Te 93%"}, {"frequency_cm-1": 56, "symmetry": "B1u (∥ c)", "relative_intensity": 14, "raman_active": false, "kinetic_energy": "Sn 55%, Te 24%, Ba 20%"}, {"frequency_cm-1": 57, "symmetry": "B3u (∥ a)", "relative_intensity": 0, "raman_active": false, "kinetic_energy": "Sn 86%"}, {"frequency_cm-1": 59, "symmetry": "B3g", "relative_intensity": null, "raman_active": true, "kinetic_energy": "Te 88%"}, {"frequency_cm-1": 65, "symmetry": "Ag", "relative_intensity": null, "raman_active": true, "kinetic_energy": "Sn 62%, Te 38%"}, {"frequency_cm-1": 79, "symmetry": "B2g", "relative_intensity": null, "raman_active": true, "kinetic_energy": "Te 96%"}, {"frequency_cm-1": 83, "symmetry": "Ag", "relative_intensity": null, "raman_active": true, "kinetic_energy": "Sn 54%, Te 46%"}, {"frequency_cm-1": 86, "symmetry": "B3u (∥ a)", "relative_intensity": 10, "raman_active": false, "kinetic_energy": "Te 85%"}, {"frequency_cm-1": 91, "symmetry": "B1u (∥ c)", "relative_intensity": 4, "raman_active": false, "kinetic_energy": "Te 65%, Ba 23%"}, {"frequency_cm-1": 100, "symmetry": "Ag", "relative_intensity": null, "raman_active": true, "kinetic_energy": "Te 62%, Sn 38%"}, {"frequency_cm-1": 101, "symmetry": "B2g", "relative_intensity": null, "raman_active": true, "kinetic_energy": "Te 88%"}, {"frequency_cm-1": 106, "symmetry": "B3u (∥ a)", "relative_intensity": 5, "raman_active": false, "kinetic_energy": "Te 70%, Ba 29%", "motion": "stretches Ba–Te"}, {"frequency_cm-1": 116, "symmetry": "B1u (∥ c)", "relative_intensity": 8, "raman_active": false, "kinetic_energy": "Sn 61%, Te 38%"}, {"frequency_cm-1": 118, "symmetry": "B1u (∥ c)", "relative_intensity": 0, "raman_active": false, "kinetic_energy": "Te 52%, Ba 38%", "motion": "stretches Ba–Te"}, {"frequency_cm-1": 130, "symmetry": "Ag", "relative_intensity": null, "raman_active": true, "kinetic_energy": "Te 54%, Sn 46%"}, {"frequency_cm-1": 167, "symmetry": "B2u (∥ b)", "relative_intensity": 3, "raman_active": false, "kinetic_energy": "Te 53%, Ba 46%", "motion": "stretches Ba–Te"}]}}, "ground_state": {"method": "r²SCAN+rVV10", "program": "dft", "energy_above_hull_meV_per_atom": 51, "magnetic_order": "none"}, "notes_on_the_results": {"notes": ["The mode at 51i cm⁻¹ would give the strongest line if its frequency were real. The second strongest line, at 31i cm⁻¹, is 95% as strong as the strongest, so a small error could make them change places. No line or strength counts as a value, since the structure is unstable.", "The Born charges, as means over directions and each element's atoms, are 2.30 for Ba, 6.17 for Sn and −5.40 for Te. A line's dipole needn't follow from the mean Born charges, since their principal values run from 1.57 to 3.64 for Ba, from 4.52 to 6.90 for Sn and from −6.54 to −1.78 for Te.", "An imaginary frequency means that in r²SCAN+rVV10 the crystal would distort along that vibration. Moving the atoms along the vibration at 51i cm⁻¹ would lower the space group to Imm2."]}, "run_times": {"this_property": ["r²SCAN+rVV10 finite-difference Γ-point phonons with their ground state (10 atoms, 120 k-points): 3.2 min on 16 vCPUs (Intel Xeon).", "r²SCAN DFPT permittivity and Born charges with their ground state (10 atoms, 120 k-points, 540-point k-mesh for the density and further k-points of its own for the field's response): 5.9 min on 16 vCPUs (AMD EPYC).", "Together these used 2.4 vCPU-hours."]}}